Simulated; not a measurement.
{"formula": "Sr2CuTeO6", "space_group": "I4/m", "property": "dielectric response", "method": {"name": "r²SCAN finite displacements for the vibrations and the Born charges, by forces and Berry phases, and HSE06 perturbation theory for the electronic permittivity, at 0 K, in its magnetic order and averaged over that order's domains", "program": "dft", "known_error": "In our tests of this method on magnetic insulators in which HSE06 gave a value, most of them with a U, the electronic permittivity was typically 5% from the measured one (12 crystals, whose mean errors reached 10%), and the static one typically 7% (15, many measured at room temperature, whose mean errors reached 21%)."}, "notes": ["Perturbation theory here doesn't take r²SCAN with spin, so the electronic permittivity is HSE06's, on the same structure.", "The indices and the reflectance, at normal incidence, hold well below the gap and above the vibrations, and the polarisability is by Clausius and Mossotti's relation. A single permittivity is a mean over directions, and the single index and the reflectance follow from the mean electronic permittivity. The principal indices are listed lowest first, and the birefringence is their spread.", "Tensors have x along a and y in the plane of a and b, and a Born tensor is that of the atom at its site's listed position, with a row for each direction of the field. An element's sites are numbered in the structure's order.", "The listed frequencies are harmonic, at Γ and transverse, with each degenerate set given once. Stability away from Γ wasn't calculated.", "The values leave out spin–orbit coupling.", "The remaining notes are on the crystal's structure and ground state.", "r²SCAN can choose the wrong magnetic order, or give one to a crystal that really has none."], "caution": "Some of these results are doubtful; see the notes after them.", "values": {"static_permittivity": 14.3, "electronic_permittivity": 3.92, "ionic_permittivity": 10.4, "refractive_index": 1.98, "principal_refractive_indices": [1.937, 2.001, 2.001], "birefringence": 0.064, "reflectance_below_the_gap": 0.108, "electronic_polarisability_Å3_per_formula_unit": 14.8, "static_permittivity_tensor": [[14.0, 0, 0], [0, 14.0, 0], [0, 0, 15.0]], "electronic_permittivity_tensor": [[4.0, 0, 0], [0, 4.0, 0], [0, 0, 3.75]], "born_charges_e": [{"site": "Sr", "mean": 2.55, "tensor": [[2.45, -0.02, 0], [0.02, 2.45, 0], [0, 0, 2.75]]}, {"site": "Cu", "mean": 2.26, "tensor": [[2.62, 0.18, 0], [-0.18, 2.62, 0], [0, 0, 1.55]]}, {"site": "Te", "mean": 5.34, "tensor": [[5.89, -0.9, 0], [0.9, 5.89, 0], [0, 0, 4.23]]}, {"site": "O1", "mean": -2.04, "tensor": [[-1.89, 0.07, 0], [-0.07, -1.89, 0], [0, 0, -2.34]]}, {"site": "O2", "mean": -2.16, "tensor": [[-2.49, -0.65, 0], [-0.96, -2.33, 0], [0, 0, -1.65]]}], "infrared_active_frequencies_cm-1": [143, 158, 159, 241, 305, 350, 362, 639, 641], "permittivity_that_each_adds": [2.32, 0.15, 2.81, 1.56, 0.31, 0.6, 1.8, 0.18, 0.67], "other_optical_frequencies_cm-1": [89, 132, 148, 229, 270, 401, 428, 548, 579, 711], "highest_polar_longitudinal_frequency_cm-1": 751}, "measured": ["Measured: highest zone-centre phonon 750.6 cm⁻¹ (polycrystal, 295 K, Raman)."], "structure": {"cell": {"a": 5.415, "c": 8.564}, "sites": [["Sr", "4d", 0, 0.5, 0.25], ["Cu", "2a", 0, 0, 0], ["Te", "2b", 0, 0, 0.5], ["O", "4e", 0, 0, 0.2762], ["O", "8h", 0.2017, 0.3025, 0]], "relaxed_in": "r²SCAN", "starting_structure": "a measured one from the Crystallography Open Database"}, "ground_state": {"method": "r²SCAN", "program": "dft", "energy_above_hull_meV_per_atom": 0, "magnetic_order": "antiferromagnetic"}, "notes_on_the_results": {"notes": ["Of the 10.4 that the ions add to the mean permittivity, 2.81 comes from the vibration at 159 cm⁻¹ (kinetic energy 30% Cu, 29% O, 20% Sr and 20% Te), 2.32 from that at 143 cm⁻¹ (62% Sr, 16% Te, 11% O and 11% Cu) and 1.80 from that at 362 cm⁻¹ (52% O and 41% Te). The polar vibrations' mean frequency, weighted by what each adds and taken over inverse squares, is 192 cm⁻¹.", "The lowest optical vibration's kinetic energy is 99% O, and the highest one's 100% O.", "Where the gap without exact exchange is narrow or closed, as it is here, HSE06's electronic permittivity can be far off.", "The structure's symmetry forbids piezoelectricity.", "For comparison, the crystal was relaxed again and calculated wholly in PBEsol, with a U of 7 eV on Cu. Its volume there is 0.5% smaller. That gives a mean electronic permittivity of 4.88 and a static one of 16.2, with the lowest vibration at 84 cm⁻¹. That relaxation, and any run in PBEsol with phonons or Berry phases, count in this record's times, but not in its values.", "The remaining notes are on the crystal's structure and ground state.", "Without a U, the gap in r²SCAN of a compound with moments on an open d shell can be several times too narrow."]}, "run_times": {"this_property": ["r²SCAN finite-difference Γ-point phonons with their ground state (20 atoms, 96 k-points, spin-polarised): 21 min on 16 vCPUs (AMD EPYC).", "r²SCAN single point with Berry-phase polarisation, 19 runs (20 atoms, 245 k-points, spin-polarised): 2.2 to 9.9 min each on 16 vCPUs, summing to 82 min.", "HSE06 single point (20 atoms, 32 k-points, spin-polarised): 27 s on 16 vCPUs (AMD EPYC).", "HSE06 DFPT permittivity and Born charges with their ground state (20 atoms, 32 k-points, spin-polarised): 15 min on 32 vCPUs (AMD EPYC).", "PBEsol+U single point, 4 runs (20 atoms, spin-polarised): from 11 s (36 k-points) to 14 s (30 k-points, light settings) on 4 vCPUs (AMD EPYC), summing to 48 s.", "PBEsol+U single point (20 atoms, 150 k-points, spin-polarised): 12 s on 16 vCPUs (AMD EPYC).", "PBEsol+U search for the lowest filling of the orbitals, 2 runs (20 atoms, 16 k-points, spin-polarised, light settings): 8 s each on 4 vCPUs (AMD EPYC).", "PBEsol+U relaxation (20 atoms, 36 k-points, spin-polarised, 5 steps): 11 s on 16 vCPUs (AMD EPYC).", "PBEsol+U single point with band energies, 2 runs (20 atoms, 150 k-points, spin-polarised): 15 s (bands at 42 k-points) and 22 s (bands at 88 k-points) on 16 vCPUs (AMD EPYC).", "PBEsol+U DFPT Γ-point phonons, permittivity and Born charges with their ground state (20 atoms, 72 k-points, 288-point k-mesh for the field's response in a reduced basis, spin-polarised): 26 min on 16 vCPUs (AMD EPYC).", "Together these used 43 vCPU-hours."]}}